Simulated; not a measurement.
{"formula": "Mg2Ni2Ge3", "space_group": "C2/m", "property": "Bader charges", "method": {"name": "r²SCAN, with Bader's analysis of the density", "program": "our DFT code", "known_error": "In our tests on over 100 crystals, our DFT code's and VASP's mean charges of an element differed by 0.01 e in the median, and by about 0.3 e at most, in perchlorates, where our DFT code's match a calculation with all the electrons."}, "notes": ["Sites are numbered by element in the order of the structure's list, and are given only where an element's atoms differ by 0.05 e or more.", "A Bader charge is not an oxidation state: in a salt it's usually smaller, and in an alloy it also counts how the atoms share the space.", "Our own script averages the atoms' charges, and gives any maximum of the density on a bond between two like atoms of a non-metal or metalloid to those atoms.", "Electrons between the atoms, as in an electride, count as an atom's unless the density has a maximum there."], "values": {"mean_charges_e": {"Mg": 1.59, "Ni": -0.83, "Ge": -0.51}, "charges_of_unlike_sites_e": {"Ge1": -0.67, "Ge2": -0.43}, "mean_basin_volumes_Å3": {"Mg": 6.3, "Ni": 17.1, "Ge": 20.3}}, "structure": {"cell": {"a": 9.495, "b": 3.842, "c": 6.581, "beta": 116.35}, "sites": [["Mg", "4i", 0.3438, 0, 0.1977], ["Ni", "4i", 0.3715, 0, 0.7853], ["Ge", "2a", 0, 0, 0], ["Ge", "4i", 0.1238, 0, 0.4578]], "relaxed_in": "r²SCAN", "starting_structure": "a calculated one from the Alexandria database"}, "ground_state": {"method": "r²SCAN", "program": "our DFT code", "energy_above_hull_meV_per_atom": 93, "magnetic_order": "none"}, "run_times": {"this_property": ["Our DFT code, r²SCAN single point with Bader charges (7 atoms, 882 k-points): 13 s on 16 vCPUs (AMD EPYC)."]}}